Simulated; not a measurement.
{"formula": "Sr2InNbO6", "space_group": "P2_1/c", "property": "shifts of the vibrations at Γ with pressure", "method": {"name": "harmonic modes at Γ, from force constants by perturbation theory in r²SCAN, in cells with 2% less and more volume, with the shape and atoms relaxed", "program": "The DFT code, with our own scripts for the modes and their slopes", "known_error": "In our tests on 14 insulators without moments, half of 62 measured slopes, all under 10 cm⁻¹ per GPa, were met within 0.4, and nine in ten within 1.1."}, "notes": ["A Grüneisen parameter is −d ln ν/d ln V, and a slope is that times the frequency over the bulk modulus, both at zero pressure and 0 K.", "In our tests, two codes' Grüneisen parameters differed by up to 0.15 for lines above 170 cm⁻¹, and mostly by up to 0.4 for those from 90 to 150, and none under 90 was compared. For a line near 90 cm⁻¹ that pressure softens fast, they were −5.9 and −4.4.", "Polar modes are taken at their transverse frequencies.", "The cell's angles change too, so the axes' changes needn't add up to the volume's.", "The remaining notes are on the crystal's structure and ground state.", "In a wide-gap oxide of Ti, V, Nb, Ta, Mo or W, the gap in r²SCAN is typically 0 to 15% below the measured edge of absorption, by our tests."], "caution": "The crystal's structure or ground state is in some doubt; see the notes after the results.", "structure": {"cell": {"a": 5.734, "b": 5.769, "c": 9.947, "beta": 125.29}, "sites": [["Sr", "4e", 0.2435, 0.0303, 0.7496], ["In", "2a", 0, 0, 0], ["Nb", "2d", 0.5, 0, 0.5], ["O", "4e", 0.1909, 0.206, 0.4646], ["O", "4e", 0.2579, 0.7257, 0.4623], ["O", "4e", 0.33, 0.0162, 0.2605]], "relaxed_in": "r²SCAN", "starting_structure": "a measured one from the Crystallography Open Database"}, "values": {"highest_mode_slope_cm-1_per_GPa": 6.1, "highest_mode_gruneisen_parameter": 1.22, "least_gruneisen_parameter_of_modes_from_50_cm-1": 0.4, "modes": [{"frequency_cm-1": 92, "symmetry": "Au", "allowed_in": "infrared", "gruneisen_parameter": 1.6, "slope_cm-1_per_GPa": 0.9, "kinetic_energy_and_motion": "Sr 66%"}, {"frequency_cm-1": 97, "symmetry": "Ag", "allowed_in": "Raman", "gruneisen_parameter": 2.3, "slope_cm-1_per_GPa": 1.4, "kinetic_energy_and_motion": "Sr 73%, O 27%"}, {"frequency_cm-1": 97, "symmetry": "Bu", "allowed_in": "infrared", "gruneisen_parameter": 2.3, "slope_cm-1_per_GPa": 1.4, "kinetic_energy_and_motion": "Sr 84%"}, {"frequency_cm-1": 105, "symmetry": "Au", "allowed_in": "infrared", "gruneisen_parameter": 2.1, "slope_cm-1_per_GPa": 1.4, "kinetic_energy_and_motion": "Sr 78%"}, {"frequency_cm-1": 110, "symmetry": "Ag", "allowed_in": "Raman", "gruneisen_parameter": 2.4, "slope_cm-1_per_GPa": 1.7, "kinetic_energy_and_motion": "Sr 57%, O 43%"}, {"frequency_cm-1": 114, "symmetry": "Bg", "allowed_in": "Raman", "gruneisen_parameter": 2.0, "slope_cm-1_per_GPa": 1.4, "kinetic_energy_and_motion": "Sr 92%"}, {"frequency_cm-1": 115, "symmetry": "Bu", "allowed_in": "infrared", "gruneisen_parameter": 1.4, "slope_cm-1_per_GPa": 1.0, "kinetic_energy_and_motion": "In 44%, Nb 28%, O 25%"}, {"frequency_cm-1": 124, "symmetry": "Au", "allowed_in": "infrared", "gruneisen_parameter": 1.6, "slope_cm-1_per_GPa": 1.3, "kinetic_energy_and_motion": "In 42%, Sr 30%, Nb 17%"}, {"frequency_cm-1": 132, "symmetry": "Bg", "allowed_in": "Raman", "gruneisen_parameter": 1.7, "slope_cm-1_per_GPa": 1.4, "kinetic_energy_and_motion": "O 61%, Sr 39%"}, {"frequency_cm-1": 133, "symmetry": "Ag", "allowed_in": "Raman", "gruneisen_parameter": 2.7, "slope_cm-1_per_GPa": 2.3, "kinetic_energy_and_motion": "Sr 96%"}, {"frequency_cm-1": 136, "symmetry": "Bu", "allowed_in": "infrared", "gruneisen_parameter": 2.9, "slope_cm-1_per_GPa": 2.5, "kinetic_energy_and_motion": "Sr 54%, In 19%, O 17%"}, {"frequency_cm-1": 138, "symmetry": "Au", "allowed_in": "infrared", "gruneisen_parameter": 0.7, "slope_cm-1_per_GPa": 0.6, "kinetic_energy_and_motion": "In 64%, Nb 29%"}, {"frequency_cm-1": 140, "symmetry": "Bg", "allowed_in": "Raman", "gruneisen_parameter": 1.4, "slope_cm-1_per_GPa": 1.2, "kinetic_energy_and_motion": "O 83%, Sr 17%"}, {"frequency_cm-1": 144, "symmetry": "Au", "allowed_in": "infrared", "gruneisen_parameter": 2.9, "slope_cm-1_per_GPa": 2.6, "kinetic_energy_and_motion": "Sr 62%, O 16%"}, {"frequency_cm-1": 146, "symmetry": "Bg", "allowed_in": "Raman", "gruneisen_parameter": 2.3, "slope_cm-1_per_GPa": 2.1, "kinetic_energy_and_motion": "Sr 61%, O 39%"}, {"frequency_cm-1": 151, "symmetry": "Bu", "allowed_in": "infrared", "gruneisen_parameter": 2.4, "slope_cm-1_per_GPa": 2.3, "kinetic_energy_and_motion": "Sr 57%, In 19%, O 16%"}, {"frequency_cm-1": 162, "symmetry": "Bg", "allowed_in": "Raman", "gruneisen_parameter": 2.0, "slope_cm-1_per_GPa": 2.1, "kinetic_energy_and_motion": "Sr 80%, O 20%"}, {"frequency_cm-1": 171, "symmetry": "Ag", "allowed_in": "Raman", "gruneisen_parameter": 2.25, "slope_cm-1_per_GPa": 2.4, "kinetic_energy_and_motion": "Sr 65%, O 35%"}, {"frequency_cm-1": 196, "symmetry": "Au", "allowed_in": "infrared", "gruneisen_parameter": 1.44, "slope_cm-1_per_GPa": 1.8, "kinetic_energy_and_motion": "O 49%, In 32%, Nb 15%"}, {"frequency_cm-1": 203, "symmetry": "Bu", "allowed_in": "infrared", "gruneisen_parameter": 1.44, "slope_cm-1_per_GPa": 1.9, "kinetic_energy_and_motion": "O 49%, In 43%"}, {"frequency_cm-1": 210, "symmetry": "Bu", "allowed_in": "infrared", "gruneisen_parameter": 1.54, "slope_cm-1_per_GPa": 2.0, "kinetic_energy_and_motion": "O 54%, In 42%"}, {"frequency_cm-1": 211, "symmetry": "Au", "allowed_in": "infrared", "gruneisen_parameter": 1.14, "slope_cm-1_per_GPa": 1.5, "kinetic_energy_and_motion": "O 71%, In 18%"}, {"frequency_cm-1": 216, "symmetry": "Au", "allowed_in": "infrared", "gruneisen_parameter": 1.29, "slope_cm-1_per_GPa": 1.8, "kinetic_energy_and_motion": "O 66%, In 29%"}, {"frequency_cm-1": 221, "symmetry": "Bu", "allowed_in": "infrared", "gruneisen_parameter": 1.84, "slope_cm-1_per_GPa": 2.6, "kinetic_energy_and_motion": "O 46%, In 27%, Nb 20%"}, {"frequency_cm-1": 229, "symmetry": "Ag", "allowed_in": "Raman", "gruneisen_parameter": 1.11, "slope_cm-1_per_GPa": 1.6, "kinetic_energy_and_motion": "O 96%"}, {"frequency_cm-1": 249, "symmetry": "Au", "allowed_in": "infrared", "gruneisen_parameter": 1.37, "slope_cm-1_per_GPa": 2.1, "kinetic_energy_and_motion": "O 62%, Nb 21%, In 17%"}, {"frequency_cm-1": 253, "symmetry": "Ag", "allowed_in": "Raman", "gruneisen_parameter": 2.29, "slope_cm-1_per_GPa": 3.7, "kinetic_energy_and_motion": "O 96%"}, {"frequency_cm-1": 256, "symmetry": "Bu", "allowed_in": "infrared", "gruneisen_parameter": 1.38, "slope_cm-1_per_GPa": 2.2, "kinetic_energy_and_motion": "O 72%, Nb 15%"}, {"frequency_cm-1": 262, "symmetry": "Au", "allowed_in": "infrared", "gruneisen_parameter": 1.84, "slope_cm-1_per_GPa": 3.0, "kinetic_energy_and_motion": "O 52%, Nb 22%"}, {"frequency_cm-1": 273, "symmetry": "Bu", "allowed_in": "infrared", "gruneisen_parameter": 0.94, "slope_cm-1_per_GPa": 1.6, "kinetic_energy_and_motion": "O 70%, Nb 19%"}, {"frequency_cm-1": 276, "symmetry": "Bg", "allowed_in": "Raman", "gruneisen_parameter": 1.9, "slope_cm-1_per_GPa": 3.3, "kinetic_energy_and_motion": "O 93%"}, {"frequency_cm-1": 293, "symmetry": "Au", "allowed_in": "infrared", "gruneisen_parameter": 1.63, "slope_cm-1_per_GPa": 3.0, "kinetic_energy_and_motion": "O 75%, Nb 19%"}, {"frequency_cm-1": 309, "symmetry": "Au", "allowed_in": "infrared", "gruneisen_parameter": 1.2, "slope_cm-1_per_GPa": 2.3, "kinetic_energy_and_motion": "Nb 56%, O 29%"}, {"frequency_cm-1": 317, "symmetry": "Bu", "allowed_in": "infrared", "gruneisen_parameter": 1.48, "slope_cm-1_per_GPa": 3.0, "kinetic_energy_and_motion": "Nb 44%, O 40%"}, {"frequency_cm-1": 319, "symmetry": "Bu", "allowed_in": "infrared", "gruneisen_parameter": 1.41, "slope_cm-1_per_GPa": 2.8, "kinetic_energy_and_motion": "O 53%, Nb 37%"}, {"frequency_cm-1": 328, "symmetry": "Bu", "allowed_in": "infrared", "gruneisen_parameter": 1.53, "slope_cm-1_per_GPa": 3.2, "kinetic_energy_and_motion": "O 66%, Nb 28%"}, {"frequency_cm-1": 335, "symmetry": "Ag", "allowed_in": "Raman", "gruneisen_parameter": 0.56, "slope_cm-1_per_GPa": 1.2, "kinetic_energy_and_motion": "O 99%"}, {"frequency_cm-1": 361, "symmetry": "Bg", "allowed_in": "Raman", "gruneisen_parameter": 1.02, "slope_cm-1_per_GPa": 2.3, "kinetic_energy_and_motion": "O 99%"}, {"frequency_cm-1": 372, "symmetry": "Bu", "allowed_in": "infrared", "gruneisen_parameter": 0.4, "slope_cm-1_per_GPa": 0.9, "kinetic_energy_and_motion": "O 60%, Nb 28%"}, {"frequency_cm-1": 385, "symmetry": "Au", "allowed_in": "infrared", "gruneisen_parameter": 0.75, "slope_cm-1_per_GPa": 1.8, "kinetic_energy_and_motion": "O 65%, Nb 25%"}, {"frequency_cm-1": 400, "symmetry": "Bg", "allowed_in": "Raman", "gruneisen_parameter": 0.66, "slope_cm-1_per_GPa": 1.7, "kinetic_energy_and_motion": "O 99%"}, {"frequency_cm-1": 411, "symmetry": "Ag", "allowed_in": "Raman", "gruneisen_parameter": 0.89, "slope_cm-1_per_GPa": 2.3, "kinetic_energy_and_motion": "O 100%"}, {"frequency_cm-1": 417, "symmetry": "Ag", "allowed_in": "Raman", "gruneisen_parameter": 0.91, "slope_cm-1_per_GPa": 2.4, "kinetic_energy_and_motion": "O 100%"}, {"frequency_cm-1": 444, "symmetry": "Bg", "allowed_in": "Raman", "gruneisen_parameter": 0.94, "slope_cm-1_per_GPa": 2.6, "kinetic_energy_and_motion": "O 100%"}, {"frequency_cm-1": 446, "symmetry": "Au", "allowed_in": "infrared", "gruneisen_parameter": 0.95, "slope_cm-1_per_GPa": 2.7, "kinetic_energy_and_motion": "O 79%"}, {"frequency_cm-1": 524, "symmetry": "Ag", "allowed_in": "Raman", "gruneisen_parameter": 2.25, "slope_cm-1_per_GPa": 7.4, "kinetic_energy_and_motion": "O 100%; stretches Nb–O"}, {"frequency_cm-1": 525, "symmetry": "Bg", "allowed_in": "Raman", "gruneisen_parameter": 2.22, "slope_cm-1_per_GPa": 7.3, "kinetic_energy_and_motion": "O 100%; stretches Nb–O"}, {"frequency_cm-1": 531, "symmetry": "Ag", "allowed_in": "Raman", "gruneisen_parameter": 2.19, "slope_cm-1_per_GPa": 7.3, "kinetic_energy_and_motion": "O 100%; stretches Nb–O"}, {"frequency_cm-1": 547, "symmetry": "Bu", "allowed_in": "infrared", "gruneisen_parameter": 2.02, "slope_cm-1_per_GPa": 6.9, "kinetic_energy_and_motion": "O 95%; stretches Nb–O"}, {"frequency_cm-1": 555, "symmetry": "Au", "allowed_in": "infrared", "gruneisen_parameter": 1.9, "slope_cm-1_per_GPa": 6.7, "kinetic_energy_and_motion": "O 96%; stretches Nb–O"}, {"frequency_cm-1": 563, "symmetry": "Au", "allowed_in": "infrared", "gruneisen_parameter": 2.01, "slope_cm-1_per_GPa": 7.1, "kinetic_energy_and_motion": "O 95%; stretches Nb–O"}, {"frequency_cm-1": 566, "symmetry": "Bu", "allowed_in": "infrared", "gruneisen_parameter": 1.97, "slope_cm-1_per_GPa": 7.0, "kinetic_energy_and_motion": "O 97%; stretches Nb–O"}, {"frequency_cm-1": 570, "symmetry": "Au", "allowed_in": "infrared", "gruneisen_parameter": 1.97, "slope_cm-1_per_GPa": 7.1, "kinetic_energy_and_motion": "O 90%; stretches Nb–O"}, {"frequency_cm-1": 573, "symmetry": "Bu", "allowed_in": "infrared", "gruneisen_parameter": 1.88, "slope_cm-1_per_GPa": 6.8, "kinetic_energy_and_motion": "O 97%; stretches Nb–O"}, {"frequency_cm-1": 707, "symmetry": "Bg", "allowed_in": "Raman", "gruneisen_parameter": 1.42, "slope_cm-1_per_GPa": 6.3, "kinetic_energy_and_motion": "O 99%; stretches Nb–O"}, {"frequency_cm-1": 773, "symmetry": "Bg", "allowed_in": "Raman", "gruneisen_parameter": 1.18, "slope_cm-1_per_GPa": 5.8, "kinetic_energy_and_motion": "O 100%; stretches Nb–O"}, {"frequency_cm-1": 792, "symmetry": "Ag", "allowed_in": "Raman", "gruneisen_parameter": 1.22, "slope_cm-1_per_GPa": 6.1, "kinetic_energy_and_motion": "O 100%; stretches Nb–O"}], "bulk_modulus_GPa": 159, "percent_change_of_axes_for_1_percent_of_volume": {"a": 0.31, "b": 0.35, "c": 0.33}}, "ground_state": {"method": "r²SCAN", "program": "dft", "energy_above_hull_meV_per_atom": 0, "magnetic_order": "none"}, "notes_on_the_results": {"notes": ["A separate calculation of its harmonic spectrum, by frozen waves, found no imaginary mode at its own wavevectors.", "The remaining notes are on the crystal's structure and ground state.", "Learned potentials relaxed some other structures of this formula and put them higher, and DFT didn't calculate them, so one may still be lower."]}, "run_times": {"this_property": ["r²SCAN relaxation in a fixed cell, 7 runs (20 atoms, 150 k-points): from 11 s (1 step) to 27 s (4 steps) on 16 vCPUs (AMD EPYC), summing to 2.3 min.", "r²SCAN DFPT Γ-point phonons with their ground state, 3 runs (20 atoms, 36 k-points): 36 to 39 s each on 16 vCPUs (AMD EPYC), summing to 1.9 min.", "Together these used 66 vCPU-minutes."]}}